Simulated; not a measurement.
{"material": "amorphous Sn₅₆In₂₄Si₁₂W₈ oxide", "nominal_atomic_percent": {"In": 8.11, "O": 66.22, "Si": 4.05, "Sn": 18.92, "W": 2.7}, "how_its_cells_were_made": "The learned potential PET-MAD-S 1.6 cooled 6 melts of about 100 atoms (starting temperature 3200 to 3800 K) at 69 to 83 K/ps, with its pressure corrected to DFT's, to 45% of their starting temperature, and then to 300 K in a few ps. VASP, in r²SCAN+rVV10 without spin, then relaxed each glass's atoms and volume at 0 K. Springs kept the hot anions from pairing. So fast a quench leaves more disorder than a real glass has, and the composition may really crystallise or unmix.", "cell": "Number 5 of 6. One cell's values scatter about the glass's.", "atoms_in_the_cell": {"In": 8, "O": 67, "Si": 4, "Sn": 19, "W": 3}, "structure": {"method": "A learned potential's quench, last relaxed in r²SCAN+rVV10 by our DFT code.", "cubic_cell_side_angstrom": 10.906, "positions_angstrom": {"In": [[7.39, 5.63, 1.0], [6.52, 9.28, 6.73], [0.56, 9.31, 6.29], [5.92, 7.59, 3.79], [7.37, 1.9, 6.59], [10.36, 2.61, 0.13], [4.82, 0.41, 4.55], [6.21, 0.32, 9.87]], "O": [[7.92, 10.01, 10.09], [4.84, 7.46, 8.81], [3.87, 4.82, 6.65], [8.18, 5.17, 2.96], [1.54, 10.74, 7.35], [7.73, 10.5, 2.12], [5.04, 5.37, 1.14], [6.61, 5.65, 8.13], [10.84, 10.29, 1.81], [0.99, 2.26, 5.96], [10.7, 4.82, 7.18], [9.24, 3.49, 9.03], [1.23, 1.43, 0.31], [7.36, 8.2, 8.24], [5.31, 7.48, 6.15], [0.55, 3.97, 1.83], [6.91, 0.14, 5.66], [0.08, 9.42, 9.85], [0.63, 7.29, 0.85], [1.18, 8.38, 3.22], [1.11, 6.67, 8.85], [3.3, 7.47, 4.57], [10.03, 3.67, 4.33], [3.82, 3.14, 4.05], [4.09, 9.7, 5.95], [0.77, 4.04, 10.15], [9.41, 2.0, 6.5], [9.34, 8.49, 3.14], [3.04, 1.13, 9.3], [3.91, 1.5, 6.23], [0.0, 1.43, 9.11], [8.33, 1.79, 10.79], [3.23, 3.05, 1.11], [5.53, 9.66, 0.33], [9.52, 6.62, 9.01], [8.64, 6.26, 6.28], [1.12, 1.82, 3.32], [2.71, 5.66, 2.44], [7.47, 8.6, 4.97], [6.48, 3.57, 5.78], [0.41, 7.2, 5.75], [5.47, 10.6, 8.07], [9.91, 8.53, 7.41], [7.03, 7.43, 2.1], [5.7, 5.58, 4.38], [4.22, 7.68, 1.99], [6.96, 2.04, 8.62], [10.34, 10.49, 4.98], [2.65, 7.86, 7.07], [2.47, 9.97, 0.81], [5.39, 9.58, 3.41], [9.24, 8.25, 0.55], [9.25, 2.83, 1.93], [2.94, 9.53, 9.18], [2.98, 6.47, 10.78], [4.31, 3.68, 9.6], [9.51, 5.21, 0.7], [6.53, 3.58, 2.01], [6.16, 1.68, 3.57], [6.98, 4.05, 10.42], [6.97, 7.1, 10.44], [5.81, 1.5, 0.62], [8.74, 1.19, 3.8], [1.94, 3.32, 7.95], [3.38, 0.22, 2.98], [10.74, 6.14, 3.19], [1.78, 4.59, 4.65]], "Si": [[3.77, 8.08, 5.97], [3.72, 6.32, 1.29], [7.88, 2.92, 9.66], [6.38, 7.05, 8.94]], "Sn": [[0.07, 5.92, 10.41], [2.78, 3.29, 6.06], [1.35, 10.85, 9.6], [7.55, 1.65, 1.95], [2.25, 3.66, 2.81], [3.55, 0.01, 7.62], [5.78, 3.64, 3.86], [4.18, 9.65, 1.79], [10.46, 1.68, 4.72], [9.24, 8.69, 9.34], [5.18, 3.45, 0.43], [2.88, 7.55, 9.09], [2.5, 3.02, 9.88], [8.42, 10.12, 4.1], [10.83, 2.84, 7.71], [5.7, 5.38, 6.43], [1.6, 6.54, 4.09], [7.34, 8.91, 0.85], [1.66, 0.45, 1.99]], "W": [[10.11, 6.5, 7.1], [9.85, 4.56, 2.79], [10.71, 8.49, 1.99]]}}, "density": {"method": "The volume that VASP's r²SCAN+rVV10 gave after the learned potential's quench.", "known_error": "It was 4% from the measured density (root mean square) in 45 oxide glasses and dense films.", "g_per_cm3": 6.28}, "thermal_conductivity": {"method": "Calculated by the harmonic theory of Allen and Feldman, in r²SCAN+rVV10 without spin, by our plane-wave PAW DFT code. That relaxed the cell's atoms again at its volume, to 0.003 eV/Å, and found its force constants by perturbation theory, at 500 eV and Γ. They were interpolated to 4×4×4 wavevectors, with the long-ranged forces of the Born charges. A mode's diffusivity sums its couplings to the others by the heat flux, and we gave that sum's delta function a Gaussian's standard deviation of 1.1 meV, which is four spacings of the lower half of the modes. The modes have Bose–Einstein statistics, and the structure is frozen at every temperature. Anharmonicity, the long free paths of sound waves, any electrons' heat and a film's interfaces are left out.", "known_error": "It usually reads low, and it failed its check on films. For about 55 bulk oxide glasses at room temperature, it gave a median 0.8 of the measured value, and 0.65 to 1.1 for eight in ten. About a quarter of those were measured as diffusivities, which we multiplied by our own heat capacities. For 19 oxide and nitride films the median was 0.8 too, but that range was 0.5 to 1.6, and it predicted the changes between one laboratory's films no better than assuming none. In–Zn and In–Ga–Zn oxides read 0.45 to 0.75, and no oxide of Hf or Zr could be checked. Other temperatures are nearly unchecked, and the cold values can be much lower still, as Si₃N₄'s was at 100 K.", "cautions": ["Some of these results are doubtful; see the notes after them."], "at_300_k_w_per_m_k": 0.721, "along_x_y_and_z_at_300_k_w_per_m_k": [0.709, 0.719, 0.734], "by_temperature_w_per_m_k": {"100 K": 0.405, "150 K": 0.533, "200 K": 0.619, "250 K": 0.679, "300 K": 0.721, "400 K": 0.773, "500 K": 0.802, "600 K": 0.82}, "notes_on_the_results": {"cautions": ["In this cell, some interpolated modes away from Γ are imaginary, and are left out."]}}, "dielectric_response": {"method": "Perturbation theory in r²SCAN+rVV10 by our DFT code, on a shifted 2×2×2 mesh, with the ions' part from the harmonic modes at Γ. One soft mode can dominate that part in a cell.", "known_error": "These weren't themselves checked against measurements. In 356 oxide cells both constants were a median 2% above those of a method in VASP, whose static constant erred by about 25% against measured oxides. That one was 1.6 to 1.8 times too high for five of nine films with much La or Zr, and only 0.4 to 0.6 of the four highest measured constants, those of Nb₂O₅, SrTa₂O₆, LaLuO₃ and a bismuth borate.", "electronic_dielectric_constant": 4.06, "static_dielectric_constant": 14.4, "mean_born_charges_e": {"In": 3.42, "O": -2.04, "Si": 3.4, "Sn": 4.15, "W": 5.66}}, "run_times": ["r²SCAN+rVV10 relaxation, perturbation theory with a field and Allen–Feldman sums in our DFT code (101 atoms): 637 s on 16 vCPUs (AMD EPYC)."]}